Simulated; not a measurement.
{"formula": "CdZn3Te4", "space_group": "P-43m", "property": "barrier to an atom's migration", "of": {"atom": "Te", "mechanism": "interstitial", "path": "the easiest that leads in all three directions"}, "method": {"name": "r²SCAN+rVV10 in a supercell, on paths from nudged elastic bands in the learned potential PET-MAD", "program": "The DFT code, with UPET 0.3.1 and ASE 3.30 for the paths", "known_error": "For insulators' own interstitials we have compared only four barriers with measurements, and plain r²SCAN was 0.2 to 0.4 eV too low for F in three fluorites, and 0.06 for Ag in AgBr."}, "notes": ["The barrier is the least energy, above the lowest form of one isolated interstitial, at which the hops that were found join into one network in three directions. The energy to make the interstitial, its binding to other defects, and zero-point motion are left out.", "The supercell has 64 atoms and repeats every 12.4 Å, with the crystal's lattice held. The supercell is neutral, but its interstitial may pass charge to the crystal's bands, and a real one may be charged.", "The potential's own values, the hops' lengths, the neighbours at the saddle and the size corrections come from structures that the learned potential PET-MAD relaxed and DFT didn't. The potential was trained on r²SCAN.", "Each energy has its own size correction, for the strain between the defect and its periodic copies, which the potential finds in a cell of 256 atoms.", "For such a defect a potential can be much farther from DFT than for a simple ion in a salt.", "Fixed settings of the search for hops, unless a run says otherwise: BFGS relaxes the defect's forms to 0.015 eV/Å or for 150 steps, whichever comes first. A band starts with 5 to 9 images between its ends, and has springs of 1 eV/Å² and the improved tangent. FIRE moves it to 0.3 eV/Å or for 25 steps, and then, with its top image climbing and looser limits for the others, to 0.04 eV/Å or for 80 steps. A band that passes a resting place is split there. A top image that hasn't settled is then moved on its own, by BFGS. A hop is given up if its ends relax to other places, if over 0.12 eV/Å is left on its top image, or if an atom jumps over 2.2 Å between images. In a larger cell BFGS relaxes each form and saddle to 0.01 eV/Å or for 110 steps, with a saddle kept from moving along its band. Any band still running 120 minutes into the search is stopped, and so is any relaxation at 180 minutes.", "Fixed settings of DFT's correction of a hop: it takes up to 10 quasi-Newton steps, which start from the potential's force constants and move no atom over 0.2 Å. They end once the next is predicted to change the energy by under 0.02 eV, or 0.06 after the last that is allowed, and that change is added. A saddle whose first forces reach 0.15 eV/Å (rms) is also tested by a step off it, if any step is left.", "The values leave out spin–orbit coupling.", "The remaining notes are on the crystal's structure and ground state.", "The gap in r²SCAN+rVV10 is typically 20 to 30% too narrow, by our tests.", "With spin–orbit coupling a gap in r²SCAN+rVV10 is usually too narrow, so it needn't be nearer the real one than the gap without."], "caution": "Some of these results are doubtful; see the notes after them.", "values": {"barrier_in_all_three_directions_eV": 0.34, "hops_calculated_in_DFT": [{"between": "form A and form A", "length_Å": 2.06, "direction": "along ⟨110⟩", "saddle_above_the_lowest_form_eV": 0.34}], "neighbours_of_the_atom_that_moves_farthest": {"at_the_limiting_saddle": "1 Zn at 2.54 Å and 1 Cd at 2.86 Å", "nearest_other_atom_there": "Te at 2.67 Å", "nearest_Zn_there_had_they_not_moved": "2.03 Å"}, "size_correction_in_the_barrier_eV": -0.03, "by_the_learned_potential_alone": {"barrier_in_all_three_directions_eV": 0.32, "energies_along_the_limiting_hop_without_size_correction_eV": [0.0, 0.07, 0.23, 0.35, 0.24, 0.08, 0.02], "limiting_hop_bows_by_Å": 0.6}}, "structure": {"cell": {"a": 6.192}, "sites": [["Cd", "1a", 0, 0, 0], ["Zn", "3c", 0, 0.5, 0.5], ["Te", "4e", 0.2598, 0.2598, 0.2598]], "relaxed_in": "r²SCAN+rVV10", "starting_structure": "an ordered model of a disordered alloy, made by putting other elements into a structure from the Materials Project or the Crystallography Open Database and relaxing it with the learned potential PET-OMat"}, "ground_state": {"method": "r²SCAN+rVV10", "program": "dft", "energy_above_hull_meV_per_atom": 11, "magnetic_order": "none"}, "notes_on_the_results": {"notes": ["As the potential relaxes it, without DFT, the interstitial can rest in several forms. Form A is a pair of Te atoms 2.76 Å apart, in place of one on a site of Te. Form B, which is 0.29 eV higher, is at (0.27, 0.46, 0.54), with 1 Zn at 2.46 Å and 2 Te at 2.87 Å. Form C, which is 0.30 eV higher, is a pair of Te atoms 2.84 Å apart, in place of one on a site of Te. Form D, which is 0.40 eV higher, is a pair of Te atoms 2.68 Å apart, in place of one on a site of Te.", "For the interstitial and the saddle, DFT's energy is that of a structure which the potential relaxed and DFT didn't, since DFT's forces on it were already small. The path also needs 1 other kind of hop, with a lower saddle, which this calculation left to the potential. As the potential relaxes it, form B has equivalent places 0.7 Å apart, which the search counts as one. No saddle was sought for the step between them, so if the path needs that step, the barrier may be higher.", "The interstitial and the saddle were both started with a spin, and ended with none.", "On the potential's interstitial and saddle, r²SCAN+rVV10 found forces of 0.06 eV/Å (rms), so small that the energy to be gained by relaxing was only estimated.", "The easiest path, which crosses the crystal along ⟨110⟩, or along a like direction in a separate row, takes 0.05 eV, by a calculation that rests partly on structures which only the potential relaxed.", "In the supercell the potential has 0.21 eV for the saddle that limits its own easiest path, and on the same structures, with no atom moved, a second potential, PET-OMat, has 0.08 eV.", "The search follows a limited number of forms and hops, and can miss a lower path. Of 40 candidate hops, 9 were followed to a saddle, and 3 of those proved to be several hops in a row."]}, "run_times": {"this_property": ["The learned potential PET-MAD, relaxations and nudged elastic bands for an interstitial's hops (65 atoms, at least 9 paths, minima and saddles relaxed again with 257 atoms): 9.3 min on 16 vCPUs (Intel Xeon).", "The learned potential PET-MAD, finite-difference Hessian to precondition DFT's steps, 2 runs (65 atoms): 39 to 51 s each on 4 vCPUs.", "r²SCAN+rVV10 single point, 2 runs (65 atoms, 1 k-point, spin-polarised): 34 s each on 16 vCPUs (AMD EPYC).", "Together these used 2.9 vCPU-hours."]}}